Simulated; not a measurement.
{"material": "perovskite BaSnO₃, as a (110) film at 0% biaxial strain", "wanted": "its permittivity, soft modes and gap, as a capacitor's dielectric", "series": ["perovskite BaMO₃, as a (110) film at 0% biaxial strain: M changes", "perovskite BaSnO₃, as a (hkl) film at 0% biaxial strain: the film's plane changes", "perovskite BaSnO₃, as a (110) film under biaxial strain: the strain changes", "perovskite ASnO₃, as a (110) film at 0% biaxial strain: A changes"], "method": "Plane-wave PAW DFT in VASP 6.6.1 (a patched build, r10), at 0 K and without spin, in a neutral periodic cell, Ba₄Sn₄O₁₂. It has a cutoff of 600 eV, mostly the GW potentials, a correction for Pulay stress, and 16 k-points, moved a quarter of a step off Γ. The learned potential PET-MAD searched for distortions from 34 shaken starts, in 2 orientations, and PBEsol relaxed its lowest minimum. Each functional relaxed the atoms and the lattice itself, and went on downhill wherever a vibration at Γ was unstable, alone or with a strain, whose stiffness was taken from the learned potential. So only distortions with this cell's period were tried. The film is a bulk cell with no surfaces, which can stretch and shear out of its plane. Its strain is counted from the stress-free cell's lattice in the same functional, made cubic at its own volume, and is positive in tension. Force constants are by central differences: along all 57 directions in PBEsol, and along the soft and polar ones (10 in r²SCAN+rVV10 and 10 in the LDA) in the others, with PBEsol's between the rest. Optical permittivities and Born charges are by perturbation theory, which VASP doesn't have for meta-GGAs. So each permittivity that is labelled r²SCAN+rVV10 has that functional's structure and forces, but PBEsol's optical part and Born charges on that structure. For fields of 1 MV/cm, the atoms are relaxed at fixed strain under the field's forces on their zero-field Born charges, with the symmetry that the field leaves. Gaps are on a finer mesh through Γ. A hybrid's is for the r²SCAN+rVV10 structure, as PBEsol's gap there plus the hybrid's change from it on a coarse mesh. The dielectric-dependent hybrid is PBE0 with its share of exact exchange set to 1 over PBEsol's mean optical permittivity there.", "definitions": "Permittivities are relative and at fixed strain, for one domain with classical ions at 0 K, and have no part from moving walls, hopping defects or carriers. a, b and c are the conventional axes of the ideal perovskite structure, as this cell deforms them. Where it shears them, values along a, b and c are along the three perpendicular directions that lie nearest to them. A mean is a third of the trace. A numerical range is for every force constant being 0.1 eV/Å² stiffer or softer, and a permittivity is given as over a value where a direction that carries a dipole is too flat to resolve. The permittivity between two fields is the change in electric displacement over the change in field, each applied to the relaxed cell. An axis's soft mode is the lowest transverse vibration that gives at least a tenth of the ions' permittivity along it, or else the one that gives most. Where several give about a tenth, a slight change in the forces can change which that is. Even with no strain, a film's plane can split equal vibrations, and so their share. Vibrations within 5 per cm of each other count as one. A negative frequency is an imaginary one. A polar distortion is one that allows a polarisation which the ions on their ideal sites wouldn't, and may be only a dopant's off-centring. Shifts are from the nearest ideal sites, less the anions' mean shift. Their polarisation has no part from the electrons, and includes that of the atoms that move around a dopant or vacancy, which isn't ferroelectricity. Space groups hold within 0.012 Å, and coordinations are Hoppe's effective ones. A cell's framework is the bonds of the cations on Sn's sites, up to 1.3 times each one's mean length. The cell counts as its phase while it keeps most of the ideal framework's bonds, gains few others, and keeps roughly its shape, so it may be tilted, distorted, or rebuilt around a dopant.", "known_errors": ["Against measurements, where the first method is judged by marks that were set beforehand. In these checks alone, a cell with any polar distortion counts as having a 1/ε of 0, since none of the measured crystals is ferroelectric.", "1/ε of zirconates, hafnates, scandates and like perovskites at room temperature, in r²SCAN+rVV10, PBEsol and the LDA: 22 values are off by a mean 10%, 13% and 11%, or with signs −2.5%, −8% and −2.3% (mark 20%). That passes.", "1/ε between undoped oxides or their axes, in r²SCAN+rVV10, PBEsol and the LDA: 20 changes are off by 23%, 24% and 26% of their mean size (mark 50%); the sign is right in 20, 20 and 20 of 20 (mark 80%). That passes. Scored again afterwards, with each polar cell's own permittivity: 20 changes are off by 24%, 26% and 26% of their mean size; the sign is right in 20, 19 and 20 of 20.", "Anatase's soft mode under strain, with no measurement on strained rutile, in r²SCAN+rVV10, PBEsol and the LDA: 3 changes are off by 113%, 121% and 62% of their mean size (mark 50%); the sign is right in 3, 3 and 3 of 3 (mark 100%). That misses.", "The permittivity in a field has no check against measurements for such oxides.", "Undoped oxides' soft modes at room temperature, in r²SCAN+rVV10, PBEsol and the LDA: 11 values are off by a mean 17%, 27% and 15%, or with signs −14%, −27% and −9% (mark 15%). That misses.", "Lattice constants from rutile to RuO₂, IrO₂ and SnO₂, in r²SCAN+rVV10, PBEsol and the LDA: 6 changes are off by 10%, 17% and 16% of their mean size (mark 20%); the sign is right in 6, 6 and 6 of 6 (mark 100%). That passes.", "Undoped oxides' lattice constants at room temperature, in r²SCAN+rVV10, PBEsol and the LDA: 12 values are off by a mean 0.2%, 0.3% and 1.2%, or with signs −0.2%, −0.3% and −1.2% (mark 0.5%). That passes.", "Undoped oxides' optical permittivity, which for the first method is PBEsol's on its structure, in r²SCAN+rVV10, PBEsol and the LDA: 7 values are off by a mean 15%, 16% and 15%, or with signs 15%, 16% and 15% (mark 10%). That misses.", "Undoped oxides' gaps, mostly optical ones, in HSE06, the dielectric-dependent hybrid, r²SCAN+rVV10, PBEsol and the LDA: 18 values are off by a mean 8%, 6%, 29%, 42% and 40%, or with signs −2.6%, 3.0%, −29%, −42% and −40% (mark 10%); 11 changes are off by 38%, 20%, 38%, 48% and 43% of their mean size (mark 50%); the sign is right in 10, 11, 10, 9 and 10 of 11 (mark 80%). That passes.", "A ferroelectric cell's permittivity is that of one frozen domain. So a dopant or strain that makes it more polar can lower it here, and yet raise it at room temperature, by bringing the Curie point nearer. No such permittivity has a check against measurements.", "A finer k-mesh moved a soft mode's force constant by up to 0.1 eV/Å² in rutile, anatase and SrTiO₃, which is about 3% of a permittivity of 100, and 30% of one of 1,000. Equivalent axes can differ by as much. Four cases were repeated whole on finer meshes, which moved their gaps by under 1%.", "In the first 63 repeats in Quantum ESPRESSO, with other potentials, PBEsol's 1/ε differed by a median 3%. Soft crystals differed more: KTaO₃'s permittivity was about 330 here and 2,500 there, and BaO's 109 and 75.", "The learned potential slightly favours polar forms. Of the first 135 cells that were searched again from another seed, two ended lower, by 1 and 4 meV per formula unit. "], "doubts": ["Some of these results are doubtful; see the notes after them."], "static_permittivity_normal_to_the_film": {"r²SCAN+rVV10": 18.2, "PBEsol": 21.8, "LDA": 20.4}, "static_permittivity_along_a_b_c": {"r²SCAN+rVV10": [18.3, 18.3, 18.4], "PBEsol": [21.3, 21.4, 21.6], "LDA": [20.3, 20.3, 20.5]}, "mean_static_permittivity": {"r²SCAN+rVV10": 18.3, "PBEsol": 21.5, "LDA": 20.4}, "optical_permittivity_along_a_b_c": {"PBEsol on the r²SCAN+rVV10 structure": [4.95, 4.95, 4.95], "PBEsol": [4.98, 4.98, 4.99], "LDA": [4.78, 4.78, 4.78]}, "normal to the film": {"static_permittivity's_numerical_range": {"r²SCAN+rVV10": [18.0, 18.5], "PBEsol": [21.4, 22.2], "LDA": [20.1, 20.8]}, "permittivity_between_fields_of_±1_MV_per_cm": {"r²SCAN+rVV10": 18.2, "PBEsol": 21.8, "LDA": 20.5}, "polarisation_gained_in_each_field_uC_per_cm2": {"r²SCAN+rVV10": [1.52, 1.52], "PBEsol": [1.84, 1.84], "LDA": [1.72, 1.72]}, "energy_stored_in_each_field_J_per_cm3": {"r²SCAN+rVV10": [0.76, 0.76], "PBEsol": [0.92, 0.92], "LDA": [0.86, 0.86]}}, "soft_mode_along_a_b_c_per_cm": {"r²SCAN+rVV10": [135, 135, 135], "PBEsol": [127, 123, 124], "LDA": [131, 130, 130]}, "its_share_of_the_ions'_permittivity": {"r²SCAN+rVV10": [0.33, 0.33, 0.33], "PBEsol": [0.37, 0.38, 0.38], "LDA": [0.36, 0.37, 0.37]}, "the_cell's_lowest_and_highest_optical_vibration_per_cm": {"PBEsol": [-17, 735]}, "gap_eV": {"r²SCAN+rVV10": 1.62, "PBEsol": 0.96, "LDA": 1.22, "HSE06": 2.63, "dielectric-dependent hybrid": 2.9}, "dielectric-dependent_hybrid's_share_of_exact_exchange": 0.202, "space_group": {"r²SCAN+rVV10": "Pm-3m", "PBEsol": "C2/m", "LDA": "C2/m"}, "a_b_c_A": {"r²SCAN+rVV10": [4.121, 4.121, 4.121], "PBEsol": [4.125, 4.119, 4.122], "LDA": [4.088, 4.083, 4.085]}, "angles_deg": {"r²SCAN+rVV10": [90.0, 90.0, 90.0], "PBEsol": [90.0, 90.0, 90.0], "LDA": [90.0, 90.0, 90.0]}, "volume_per_formula_unit_A3": {"r²SCAN+rVV10": 69.98, "PBEsol": 70.05, "LDA": 68.18}, "mean_polar_shift_of_Sn_along_a_b_c_A": {"r²SCAN+rVV10": [0.0, 0.0, 0.0], "PBEsol": [0.0, 0.0, 0.0], "LDA": [0.0, 0.0, 0.0]}, "mean_angle_at_the_anions_that_join_octahedra_deg": {"r²SCAN+rVV10": 180.0, "PBEsol": 174.8, "LDA": 176.3}, "saddles_that_it_left": {"PBEsol": ["Pm-3m, with a vibration of 53i per cm, for a gain of 1.11 meV per formula unit"]}, "as_a_film": {"normal_along_a_b_c": [0.71, 0.71, 0.0], "mean_stress_in_the_plane_GPa": {"r²SCAN+rVV10": 0.0, "PBEsol": 0.0, "LDA": 0.0}, "energy_over_the_stress-free_cell_meV_per_formula_unit": {"r²SCAN+rVV10": 0.1, "PBEsol": 0.0, "LDA": 0.0}}, "what_explains_them_in_r²SCAN+rVV10": {"by_element": {"Ba": {"mean_bond_A": 2.914, "shortest_bond_A": 2.914, "coordination": 12.0, "largest_shift_A": 0.0, "mean_PBEsol_born_charge_along_a_b_c_e": [2.77, 2.77, 2.78]}, "Sn": {"mean_bond_A": 2.06, "shortest_bond_A": 2.06, "coordination": 6.0, "largest_shift_A": 0.0, "mean_PBEsol_born_charge_along_a_b_c_e": [4.44, 4.44, 4.44]}, "O": {"largest_shift_A": 0.0, "mean_PBEsol_born_charge_along_a_b_c_e": [-2.4, -2.4, -2.41]}}, "framework's_bonds": {"ideal": 24, "lost": 0, "new": 0}, "valence_edge": {"over_the_mean_potential_at_the_oxygen_cores_eV": 121.89, "elements'_shares": {"O": 0.99}}, "conduction_edge": {"over_the_mean_potential_at_the_oxygen_cores_eV": 123.51, "elements'_shares": {"Sn": 0.7, "O": 0.29}}}, "changes": {"from": "perovskite BaSnO₃, stress-free", "1000 over the mean static permittivity": {"r²SCAN+rVV10": -0.1, "PBEsol": -0.2, "LDA": -0.1, "methods_agree_on_the_sign": "too close to tell"}, "the gap, in eV": {"r²SCAN+rVV10": 0.0, "PBEsol": -0.01, "LDA": 0.0, "HSE06": 0.0, "dielectric-dependent hybrid": 0.0, "methods_agree_on_the_sign": "too close to tell"}}, "r²SCAN+rVV10_structure": {"cell_A": [[4.121, 0.0, -4.121], [4.121, 0.0, 4.121], [0.0, -8.242, 0.0]], "fractional_positions": {"Ba": "0.0000 0.0000 0.5000; 0.0000 0.0000 0.0000; 0.5000 0.5000 0.5000; 0.5000 0.5000 0.0000", "Sn": "0.0000 0.5000 0.7500; 0.0000 0.5000 0.2500; 0.5000 0.0000 0.7500; 0.5000 0.0000 0.2500", "O": "0.0000 0.5000 0.5000; 0.0000 0.5000 0.0000; 0.2500 0.2500 0.7500; 0.5000 0.0000 0.5000; 0.2500 0.2500 0.2500; 0.5000 0.0000 0.0000; 0.2500 0.7500 0.7500; 0.2500 0.7500 0.2500; 0.7500 0.2500 0.7500; 0.7500 0.7500 0.7500; 0.7500 0.2500 0.2500; 0.7500 0.7500 0.2500"}}, "notes_on_the_results": {"doubts": ["In PBEsol and the LDA a vibration is so flat that the space group, and the directions of any tilts or polarisation, aren't settled.", "In PBEsol the gap is under 1 eV, where a functional's error in it weighs heavily on the permittivity."]}, "run_times": ["a search with the learned potential PET-MAD, 2 runs (20 atoms): 62 to 73 s each on 16 vCPUs (AMD EPYC).", "PBEsol relaxation in VASP, 6 runs (20 atoms): 140 to 508 s each on 16 vCPUs (AMD EPYC).", "PBEsol forces on displaced atoms in VASP, 5 runs (20 atoms): 578 to 1,344 s each on 16 vCPUs (AMD EPYC).", "r²SCAN+rVV10 relaxation in VASP, 2 runs (20 atoms): 1,476 to 1,662 s each on 16 vCPUs (AMD EPYC, Intel Xeon).", "PBEsol permittivity and Born charges by perturbation theory in VASP, 3 runs (20 atoms): 1,086 to 1,444 s each on 16 vCPUs (AMD EPYC).", "r²SCAN+rVV10 forces on displaced atoms in VASP, 5 runs (20 atoms): 739 to 1,218 s each on 16 vCPUs (AMD EPYC).", "r²SCAN+rVV10 relaxation under constant forces in VASP (20 atoms): 827 s on 16 vCPUs (AMD EPYC).", "r²SCAN+rVV10 levels on a fine mesh in VASP (20 atoms): 313 s on 16 vCPUs (Intel Xeon).", "PBEsol relaxation under constant forces in VASP (20 atoms): 715 s on 16 vCPUs (AMD EPYC).", "PBEsol levels on a fine mesh in VASP, 3 runs (20 atoms): 127 to 240 s each on 16 vCPUs (AMD EPYC, Intel Xeon).", "LDA relaxation in VASP, 2 runs (20 atoms): 349 to 387 s each on 16 vCPUs (AMD EPYC).", "LDA forces on displaced atoms in VASP, 3 runs (20 atoms): 116 to 507 s each on 16 vCPUs (AMD EPYC).", "LDA permittivity and Born charges by perturbation theory in VASP (20 atoms): 719 s on 16 vCPUs (AMD EPYC).", "LDA relaxation under constant forces in VASP (20 atoms): 698 s on 16 vCPUs (AMD EPYC).", "LDA levels on a fine mesh in VASP (20 atoms): 146 s on 16 vCPUs (AMD EPYC).", "HSE06 single point in VASP, 2 runs (20 atoms): 479 to 524 s each on 32 vCPUs (AMD EPYC).", "dielectric-dependent hybrid single point in VASP (20 atoms): 460 s on 32 vCPUs (Intel Xeon)."]}